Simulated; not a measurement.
{"formula": "LiRhPdSi", "space_group": "F-43m", "property": "relaxed structure and formation energy", "method": {"name": "r²SCAN", "program": "dft", "known_error": "On alloys and other crystals with few anions or none in our tests, it missed measured formation enthalpies by 0.05 eV per atom and volumes by 1.5% on average. Its competing phases and elements may have used any of our builds. Put on one zero, their energies agreed within 0.13 meV per atom in nine of ten, but about one magnetic run in fifty ended in another state."}, "notes": ["A learned potential took the relaxation's first steps, and DFT finished it. No distortion of lower symmetry was looked for, except any that an order of spins or orbitals brings, so the crystal may be unstable against one.", "The hull is built from a list of measured and predicted phases of these elements, in the same method. Most of those were relaxed by a learned potential and then loosely by DFT, which in a few left the potential's cell as it was.", "In our tests the cohesive energies of 22 transition metals missed by 0.4 eV per atom on average, and a compound carries its elements' errors in proportion.", "The states at the Fermi level are averaged over about 0.1 eV.", "Our list of phases has no other structure of this formula, so none was compared."], "values": {"formation_energy_eV_per_atom": -0.776, "energy_above_hull_meV_per_atom": 3, "cohesive_energy_eV_per_atom": 4.72, "band_gap_eV": 0.0, "states_at_fermi_level_per_eV_per_atom": 0.31, "unenhanced_sommerfeld_coefficient_mJ_per_K2_per_mol_of_atoms": 0.74, "density_g_per_cm3": 8.28, "volume_Å3_per_atom": 12.26, "magnetic_order": "none", "dimensions_of_bonding": 3, "is_polar": false, "nearest_neighbours_Å": {"Li–Pd": 2.52, "Li–Rh": 2.52, "Rh–Si": 2.52}, "neighbours": {"Li": "4 Rh at 2.52 Å, 4 Pd at 2.52 Å and 6 Si at 2.90 Å", "Rh": "4 Li at 2.52 Å, 4 Si at 2.52 Å and 6 Pd at 2.90 Å", "Pd": "4 Li at 2.52 Å, 4 Si at 2.52 Å and 6 Rh at 2.90 Å", "Si": "4 Rh at 2.52 Å, 4 Pd at 2.52 Å and 6 Li at 2.90 Å"}, "lowest_mixture_of_other_formulas": [{"formula": "LiPd2Si", "space_group": "Fm-3m", "share_of_atoms": 0.5, "formation_energy_eV_per_atom": -0.68, "structure_is_from": "the Materials Project"}, {"formula": "LiRh2Si", "space_group": "Fm-3m", "share_of_atoms": 0.5, "formation_energy_eV_per_atom": -0.879, "structure_is_from": "the Materials Project"}], "energy_above_that_mixture_meV_per_atom": 3}, "structure": {"cell": {"a": 5.81}, "sites": [["Li", "4a", 0, 0, 0], ["Rh", "4c", 0.25, 0.25, 0.25], ["Pd", "4d", 0.75, 0.75, 0.75], ["Si", "4b", 0.5, 0.5, 0.5]], "relaxed_in": "r²SCAN", "before_relaxation": {"source": "a calculated one from the Alexandria database", "space_group": "F-43m", "cell": {"a": 5.857}, "sites": [["Li", "4a", 0, 0, 0], ["Rh", "4c", 0.25, 0.25, 0.25], ["Pd", "4d", 0.75, 0.75, 0.75], ["Si", "4b", 0.5, 0.5, 0.5]]}}, "notes_on_the_results": {"notes": ["The formation energy is relative to bcc Li, fcc Rh, fcc Pd (ferromagnetic in r²SCAN, unlike the real metal; the moments lower that metal by about 10 meV per Pd atom) and diamond Si.", "No lower state came from starting with parallel spins."]}, "run_times": {"relaxation_and_ground_state": ["The learned potential PET-MAD, first guess at the structure, which DFT may not use (4 atoms): 10 s on 4 vCPUs (AMD EPYC).", "r²SCAN single point, 4 runs (4 atoms): from 6 s (9×9×9 k-mesh, light settings) to 11 s (6×6×6 k-mesh, spin-polarised) on 4 vCPUs (Intel Xeon), summing to 37 s.", "r²SCAN relaxation, 2 runs (4 atoms): 8 s (9×9×9 k-mesh, 6 steps) and 27 s (16×16×16 k-mesh, 5 steps) on 4 vCPUs (Intel Xeon).", "r²SCAN single point with band energies (4 atoms, 1,024 k-points, bands at 145 k-points): 24 s on 4 vCPUs (Intel Xeon).", "Together these used 7.1 vCPU-minutes."]}}